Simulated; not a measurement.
{"formula": "Co0.5Rh0.5Al", "space_group": "Pm-3m", "property": "random alloy", "of": {"alloy": "Co1-xRhxAl", "x": 0.5}, "method": {"name": "r²SCAN on a special quasirandom cell of 60 atoms, at 0 K and without the entropy of mixing", "program": "The DFT code, and icet 4.0 for the arrangement", "known_error": "We have no test on such alloys, and in our tests on eight alloys of two metals, the mixing energy missed the measured or fitted one by 17 meV per atom on average, and by 48 in Cu–Au."}, "notes": ["The cell's spins were started in the antiferromagnetic order that was found for CoAl. No other start was tried, so a lower state may exist, and a real alloy's spins may be disordered. The mixing energy is taken from each end member's own lowest state, which for RhAl has no moments.", "In our tests on metals, r²SCAN made strong magnets' moments 14% too large on average, and gave moments to many that have no magnetic order, which can also shift a mixing energy.", "The distances are means over each shared site's 8 nearest atoms.", "The formation energy is relative to ferromagnetic fcc Co (lower in r²SCAN than its usual form), fcc Rh and fcc Al.", "r²SCAN puts the magnetic metals Cr, Fe and Co too low in energy beside many of their compounds, so one that has been made can seem unstable, most of all where that element is among its competing phases. In our tests, the formation energies of CoSb, Co₂P, Zr₂Co, HfCo₂, FeGe, FeSi and Cr₃Si lay about 0.1 to 0.2 eV per atom above measured ones, but those of Pt's alloys with Cr or Fe (CrPt₃, FePt, FePt₃ and Fe₃Pt) lay about as far below."], "values": {"mixing_energy_meV_per_atom": 19.8, "interaction_parameter_eV_per_shared_site": 0.159, "formation_energy_eV_per_atom": -0.832, "net_spin_moment_μB_per_atom": null, "mean_sizes_of_spin_moments_in_atomic_spheres_μB": {"Co": 0.78, "Rh": 0.06}, "density_g_per_cm3": 7.22, "volume_Å3_per_atom": 12.41, "volume_above_vegards_law_percent": 1.2, "mean_nearest_neighbour_distances_Å": {"Co–Al": 2.51, "Rh–Al": 2.55}}, "structure": {"cell": {"a": 2.917}, "sites": [[{"Co": 0.5, "Rh": 0.5}, "1a", 0, 0, 0], ["Al", "1b", 0.5, 0.5, 0.5]], "relaxed_in": "r²SCAN", "starting_structure": "one between the relaxed CoAl and RhAl, both begun in the structure of CoAl, which is a calculated one from the Materials Project"}, "ground_state": {"method": "r²SCAN", "program": "dft", "energy_above_hull_meV_per_atom": 20}, "notes_on_the_results": {"notes": ["The mixing energy takes the end members on the cell's own k-points, and would be 19.8 meV per atom with them on their usual meshes. In our tests on small cells of metals, the k-points left errors of up to 4 meV per atom in the mixing energy.", "The cell's net moment of 0.03 μB per atom doesn't count as a value, since it depends on how this one arrangement shares the atoms between the two directions of spin.", "The structure is the supercell's average, in CoAl's symmetry, and the atoms lie up to 0.10 Å from its sites. A learned potential took the relaxation's first steps, and DFT finished it.", "Another structure of this formula, one from Alexandria in space group P4/mmm, lies 12 meV per atom below the crystal. That structure has a formation energy of −0.844 eV per atom and 12.3 Å³ per atom, and is listed with 4 atoms in its primitive cell. On its own mesh of k-points, that structure's gap is zero in r²SCAN."]}, "run_times": {"this_property": ["r²SCAN single point, 8 runs: from 2 s (2 atoms, 500 k-points, spin-polarised) to 9 s (4 atoms, 1,728 k-points, spin-polarised, light settings) on 4 vCPUs, summing to 44 s.", "r²SCAN single point (4 atoms, 2,100 k-points, spin-polarised): 17 s on 16 vCPUs (AMD EPYC).", "r²SCAN relaxation, 5 runs (spin-polarised): from 8 s (2 atoms, 4,000 k-points, 6 steps) to 39 s (4 atoms, 5,488 k-points, 5 steps) on 4 vCPUs, summing to 82 s.", "r²SCAN single point with band energies (4 atoms, 5,488 k-points, bands at 405 k-points, spin-polarised): 30 s on 4 vCPUs (Intel Xeon Platinum 8259CL).", "The learned potential PET-MAD, first guess at the structure, which DFT may not use (2 atoms): 10 s on 4 vCPUs (AMD EPYC).", "r²SCAN single point, 5 runs (2 atoms): from 4 s (2,916 k-points, light settings) to 30 s (4,200 k-points) on 4 vCPUs, summing to 49 s.", "r²SCAN single point (60 atoms, 140 k-points, spin-polarised): 6.4 min on 16 vCPUs (AMD EPYC).", "r²SCAN relaxation, 2 runs (2 atoms): 7 s (3,456 k-points, 5 steps) and 8 s (8,788 k-points, 3 steps) on 4 vCPUs.", "r²SCAN relaxation (60 atoms, 60 k-points, spin-polarised, 5 steps): 8.1 min on 16 vCPUs (AMD EPYC).", "r²SCAN single point with band energies (2 atoms, 13×13×13 k-mesh, bands at 288 k-points): 6 s on 4 vCPUs (AMD EPYC).", "The learned potential PET-OMat, relaxations of the shaken end members, with the choice of their supercell (60 atoms): 25 s on 4 vCPUs (AMD EPYC).", "icet and the learned potential PET-OMat, search for a special quasirandom structure, and its relaxation to start DFT from (60 atoms): 27 s on 4 vCPUs (AMD EPYC).", "Together these used 4.3 vCPU-hours.", "Its runs, timed or not, include those on its pure end members."]}}